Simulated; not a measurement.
{"reaction": "ZnMe(OMe) → ZnMe + OMe", "what": "Loss of OMe from methoxo(methyl)zinc as a radical, in the gas", "ligands": {"Me": "methyl", "OMe": "methoxo"}, "about": "Each species is calculated as one uncharged molecule in vacuum, in its lowest form found, whatever its form in a real solid, liquid or vapour. Molecules are chosen to fill series, and some have never been made.", "series": ["Loss of OMe from MMe(OMe) as a radical, in the gas", "Loss of X from ZnMeX as a radical, in the gas", "Loss of OMe from Zn(OMe)Z as a radical, in the gas"], "method": {"program": "The DFT code, in Gaussian basis sets, with all electrons and scalar relativity (X2C).", "structures": "Shapes, conformers and spins were searched with the learned potential OrbMol-v2. The lowest few of each spin were then relaxed in PBE0-D3(BJ), which also gave the harmonic vibrations. That used x2c-TZVPPall on C and H, and the energies' basis on other atoms.", "energies": "Single points on those structures, each with a search for lower electronic states, in x2c-TZVPPall (quadruple zeta from K on) with added diffuse functions, and with no counterpoise correction. Open shells are unrestricted, and so is a singlet where that lowers it. Each species has the spin that is lowest in ωB97M-V, which is the main method. ωB97M(2) is a double hybrid.", "CCSD(T)": "On restricted Hartree–Fock orbitals, in x2c-TZVPPall, plus MP2's change on going to x2c-QZVPPall with added diffuse functions. Hf to Hg instead have cc-pwCVTZ-PP and cc-pwCVQZ-PP, with core potentials. The valence is correlated, with any shells just under it, and the rest is frozen. It isn't extrapolated to a complete basis.", "thermal_terms": "An ideal gas at 1 bar, of rigid rotors with PBE0-D3(BJ)'s unscaled harmonic vibrations. The entropy of modes under about 100 cm⁻¹ is damped by Grimme's formula. Only one conformer counts, so entropies and free energies of floppy molecules are rough. All the methods share these terms, and the spin–orbit shift.", "charges_and_bond_orders": "Intrinsic charges and spin populations come from the DFT code's own form of intrinsic atomic orbitals, and bond orders are Wiberg–Mayer indices in similar orbitals.", "spin_orbit_coupling": "Only degenerate radicals' first-order lowering is counted, from their PBE0 orbitals, or for a free atom from the DFT code's built-in PBE atom."}, "check_against_measurements": "This reaction counts as unchecked, as the check had too few cases like it. On 36 measured main-group bond enthalpies (nearly all to H, halogens or alkyls, and none of them to Ga or In), ωB97M-V is off by a mean of 10 kJ/mol (3.1%), and passes the marks that were set beforehand.", "check_of_the_search": "Of 139 random reactions that were searched again, with 2.5 times the effort and other random starts, 0 of 263 species and 2 of 32 saddles came out over 4 kJ/mol lower. The largest fall in a barrier was 41 kJ/mol (13%). The reaction enthalpies moved by a mean of 0.1 kJ/mol (0.04%). That leaves out 1 whose repeat hadn't ended.", "products_less_reactants": {"enthalpy_at_298_K_kJ_per_mol": {"ωB97M-V": 355.8, "PBE0-D3(BJ)": 338.6, "r²SCAN-D4": 340.4, "ωB97M(2)": 367.3, "CCSD(T)": 378.1}, "agreement": "The 5 values agree on its sign. They span 39 kJ/mol, or 11% of ωB97M-V's.", "its_parts_kJ_per_mol": {"ωB97M-V electronic energy": 371.4, "spin–orbit shift": -0.8, "PBE0-D3(BJ) zero-point energy": -16.3, "heating to 298 K": 1.4}, "PBE0-D3(BJ)_entropy_at_298_K_J_per_mol_K": 141, "ωB97M-V_Gibbs_energy_at_1_bar_kJ_per_mol": {"298 K": 314, "500 K": 283, "700 K": 252}, "D3(BJ)_dispersion's_part_of_PBE0's_value_kJ_per_mol": 3.9}, "the_broken_bond_in_PBE0-D3(BJ)": {"ligand": "OMe", "distances_Å": {"Zn–O": 1.765}, "bond_order": 0.4, "relaxed_force_constant_N_per_m": 344, "ligand's_intrinsic_charge_e": -0.76, "ligand's_Bader_charge_e": -0.66, "electronic_energy_to_part_the_unrelaxed_fragments_kJ_per_mol": 364, "their_relaxation_afterwards_kJ_per_mol": {"the rest": -5, "the ligand": -5}}, "ceilings_on_the_rate": {"method": "A rough ceiling, as no path was searched: the equilibrium constant, times the rate at which the two products would rejoin if every collision of hard spheres 5 Å across did so, and at most kT/h. A barrier to rejoining, a change of spin or the need to line up makes the real rate lower, perhaps by powers of ten. It's the forward rate alone, in the high-pressure limit, so a small molecule at a reactor's pressure can be far slower, and a surface far faster. The rates aren't checked against measurements, and an error of 10 kJ/mol changes one 8-fold at 300 °C. The methods share their entropies, whose error can be tenfold too, and isn't in the spread.", "200 °C": {"log10_of_the_rate_per_s": {"ωB97M-V": -21.8, "PBE0-D3(BJ)": -19.9, "r²SCAN-D4": -20.1, "ωB97M(2)": -23.1, "CCSD(T)": -24.3}, "spread_across_methods_in_powers_of_ten": 4.4, "in_ωB97M-V": {"set_by": "the products' parting", "ΔH_kJ_per_mol": 355, "log10_of_the_prefactor_of_exp(−ΔH/RT)_per_s": 17.4}}, "300 °C": {"log10_of_the_rate_per_s": {"ωB97M-V": -14.9, "PBE0-D3(BJ)": -13.3, "r²SCAN-D4": -13.5, "ωB97M(2)": -16.0, "CCSD(T)": -16.9}, "spread_across_methods_in_powers_of_ten": 3.6, "in_ωB97M-V": {"set_by": "the products' parting", "ΔH_kJ_per_mol": 354, "log10_of_the_prefactor_of_exp(−ΔH/RT)_per_s": 17.4}}, "400 °C": {"log10_of_the_rate_per_s": {"ωB97M-V": -10.1, "PBE0-D3(BJ)": -8.7, "r²SCAN-D4": -8.9, "ωB97M(2)": -11.0, "CCSD(T)": -11.8}, "spread_across_methods_in_powers_of_ten": 3.1, "in_ωB97M-V": {"set_by": "the products' parting", "ΔH_kJ_per_mol": 353, "log10_of_the_prefactor_of_exp(−ΔH/RT)_per_s": 17.4}}}, "species": [{"species": "ZnMe(OMe)", "name": "methoxo(methyl)zinc", "formula": "C2H6OZn", "spin": "singlet", "starts_relaxed": {"by the learned potential": 24, "by DFT, until clearly higher": 1}, "in_PBE0-D3(BJ)": {"bonds_to_the_centre": [{"ligand": "Me", "count": 1, "distances_Å": {"Zn–C": 1.904}, "bond_order": 0.68, "relaxed_force_constant_N_per_m": 245, "ligand's_intrinsic_charge_e": -0.52}, {"ligand": "OMe", "count": 1, "distances_Å": {"Zn–O": 1.765}, "bond_order": 0.4, "relaxed_force_constant_N_per_m": 344, "ligand's_intrinsic_charge_e": -0.76}], "angles_degrees": {"C–Zn–O": [175]}, "centre's_charge_e": {"intrinsic": 1.28, "Bader": 0.99}, "dipole_moment_D": 1.58, "highest_filled_level_eV": -7.15, "orbital_gap_eV": 6.59, "zero_point_energy_kJ_per_mol": 201.4, "entropy_at_298_K_J_per_mol_K": 347, "strongest_harmonic_infrared_bands_[cm⁻¹,km/mol]": [[720, 66], [1145, 225], [2974, 131], [3020, 67], [3055, 62]], "atoms_Å": "Zn 0.000 0.000 0.000; C 0.832 0.024 -1.712; H 0.107 -0.224 -2.490; H 1.645 -0.703 -1.758; H 1.242 1.012 -1.930; C -0.390 0.063 2.814; O -0.901 -0.039 1.517; H 0.323 -0.737 3.055; H 0.115 1.021 2.998; H -1.216 -0.011 3.529"}}, {"species": "ZnMe", "name": "methylzinc", "formula": "CH3Zn", "spin": "doublet", "⟨S²⟩_in_ωB97M-V": 0.756, "starts_relaxed": {"by the learned potential": 16, "by DFT, until clearly higher": 3}, "in_PBE0-D3(BJ)": {"bonds_to_the_centre": [{"ligand": "Me", "count": 1, "distances_Å": {"Zn–C": 2.005}, "bond_order": 0.64, "relaxed_force_constant_N_per_m": 138, "ligand's_intrinsic_charge_e": -0.57}], "centre's_charge_e": {"intrinsic": 0.57, "Bader": 0.32}, "centre's_intrinsic_spin_population": 0.57, "dipole_moment_D": 0.25, "highest_filled_level_eV": -5.12, "orbital_gap_eV": 2.98, "zero_point_energy_kJ_per_mol": 89.6, "entropy_at_298_K_J_per_mol_K": 254, "strongest_harmonic_infrared_bands_[cm⁻¹,km/mol]": [[452, 9], [1099, 5], [1432, 8], [3048, 14], [3156, 14]], "atoms_Å": "Zn 0.000 0.000 0.000; C -0.576 1.167 -1.526; H -1.552 1.592 -1.293; H -0.636 0.559 -2.429; H 0.159 1.962 -1.656"}}, {"species": "OMe", "name": "methoxyl radical", "formula": "CH3O", "smiles": "C[O]", "spin": "doublet", "⟨S²⟩_in_ωB97M-V": 0.754}], "run_times": ["search over shapes, conformers and spins, with the learned potential OrbMol-v2, 3 runs (5 to 10 atoms): 16 to 36 s each on 4 vCPUs (AMD EPYC).", "PBE0-D3(BJ) relaxations and vibrations, in the DFT code, 3 runs (5 to 10 atoms): 26 to 51 s each on 4 vCPUs (AMD EPYC).", "single points in four functionals, with PBE0's charges and bond orders, in the DFT code, 3 runs (5 to 10 atoms): 17 to 49 s each on 4 vCPUs (AMD EPYC).", "CCSD(T) in a triple-zeta basis, and MP2 in a quadruple-zeta one, in the DFT code (10 atoms): 55 s on 8 vCPUs (AMD EPYC).", "CCSD(T) in a triple-zeta basis, and MP2 in a quadruple-zeta one, in the DFT code, 2 runs (5 atoms): 16 to 20 s each on 4 vCPUs (AMD EPYC).", "PBE0-D3(BJ) single points of the two unrelaxed fragments, in the DFT code (5 atoms): 6 s on 4 vCPUs (AMD EPYC)."]}